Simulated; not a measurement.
{"film": "amorphous HfAl₂O₅", "guest": "K", "method": "Plane-wave PAW DFT in our DFT code, at Γ, in fixed periodic cells with one added atom of the guest. Many starts were proposed by a learned potential, and r²SCAN found every structure here, with a cutoff of 330 eV, coarse grids and a held total spin. Energies are single points at those structures, with a free spin and the program's search for lower electronic states, in r²SCAN, r²SCAN+rVV10 and PBEsol at 570 eV, and in HSE06 and DD-PBE0 at 510 eV. (The cutoffs are smooth, and the program's warnings quote their upper ends, 10% higher.) Another method may prefer another site, spin or path than r²SCAN's. DD-PBE0 is PBE0 with 1/ε∞ of exact exchange, here 0.3. A full shell with a wide gap was tested for a magnetic state only in r²SCAN. There is no spin–orbit coupling, and no thermal or zero-point term. A cell's highest filled and lowest empty Kohn–Sham levels are given where they lie at the guest, shifted for its images, which can put them outside the gap.", "cells": "The film is modelled by 6 periodic cells, with no surface, which were chosen from 8 for a low energy and a wide gap. First the learned potential PET-MAD-S 1.6 quenched them from the melt at a median rate of about 70 K/ps, with springs to keep hot anions from pairing. r²SCAN, in an earlier build of our DFT code, then aged each by keeping whichever of over 100 local disturbances lowered it, and r²SCAN+rVV10 relaxed it to zero stress. This record uses 2 of them.", "check_against_measurements": "We found no measured energy of solution or charge level to check these against. Ten ions' bonds in silica, two silicate glasses and As₂Se₃ were a mean of 3.7% from those in X-ray absorption, and mostly too long, which missed our mark of 3%. The measured ions have compensating charges nearby, which these lack, and six are in a glass of another composition.", "known_errors": "Cells scatter by a median 0.14 eV, and in 10 trials another seed's first search moved the stablest energy by a mean of 0.15 eV (each about 6% of a typical one), and at worst by 0.65 eV. In cells four times as large, 9 energies at charge +1 moved by a mean of 0.02 eV (about 1%), 16 at +2 by 0.10 eV (2%), and 10 at higher charges by 0.25 eV (5%), and at worst by 0.53 eV. About a tenth of charged sites have a potential that is centred away from the guest, and can be further off. VASP's r²SCAN, at the same structures, differed from 21 energies of solution by a mean of 0.04 eV (1.5%). A search twice as hard found a site over 0.1 eV lower for 16 of 81 charges, and ended that much higher for 3. Real films have rarer and deeper sites, and other defects, than a few small cells do, and their density may differ.", "film_alone": {"atoms_in_a_cell": {"Al": 28, "Hf": 14, "O": 70}, "density_g_per_cm3": 5.83, "r²SCAN_permittivity_at_Γ_as_a_median_of_three_cells": {"static": 13.56, "optical": 3.38}, "gap_at_Γ_eV": {"r²SCAN": 4.77, "r²SCAN+rVV10": 4.72, "PBEsol": 4.12, "HSE06": 5.89, "DD-PBE0": 7.15}}, "definitions": "An energy of solution is that of moving one atom from its own crystal (bcc K, relaxed in each semilocal method on a dense mesh), or from the vacuum, to the lowest site found in a cell. Any electrons go to or from the middle of that method's gap. A real contact sets another Fermi level, and each eV higher adds the charge × 1 eV, so a negative energy needn't mean that the metal dissolves. A charge is the whole cell's, and needn't be the guest's oxidation state. Its images are corrected by Kumagai and Oba's scheme. Charges from 0 to +1 were tried. A learned potential relaxed over 100 starts in a cell, in its voids and its bonds, and at each charge r²SCAN relaxed the lowest few and some others. The guest replaces no atom, so a slow reaction with the film could end lower. A charge has values only if r²SCAN leaves no loose electron, hole or spin in the film in at least half of the cells, though the film's own bonds may take up or give a pair of electrons. A level under 0 or over the gap lies in a band. Two of the film's atoms count as bonded up to 0.33 Å over their covalent radii's sum, unless both are Si, Ge, B or P and they share two or more N, O or C neighbours. A bond is listed as broken or made only if their distance also changes by over 0.5 Å, and a metal's contacts with metals, Si or Ge aren't listed.", "stablest_charge_at_mid-gap": {"r²SCAN": "+1", "r²SCAN+rVV10": "+1", "PBEsol": "+1", "HSE06": "+1", "DD-PBE0": "+1"}, "its_mean_energy_of_solution_eV": {"from_its_crystal": {"r²SCAN": -1.32, "r²SCAN+rVV10": -1.58, "PBEsol": -1.19}, "from_the_free_atom": {"r²SCAN": -2.17, "r²SCAN+rVV10": -2.5, "PBEsol": -2.12, "HSE06": -2.09, "DD-PBE0": -2.25}}, "references'_moments_μB": {"the_free_atom": 1.0}, "methods_agree_on": {"the_sign_from_its_crystal": true, "the_sign_from_the_free_atom": true}, "by_charge": {"+1": {"mean_from_its_crystal_eV": {"r²SCAN": -1.32, "r²SCAN+rVV10": -1.58, "PBEsol": -1.19}, "mean_from_the_free_atom_eV": {"r²SCAN": -2.17, "r²SCAN+rVV10": -2.5, "PBEsol": -2.12, "HSE06": -2.09, "DD-PBE0": -2.25}, "r²SCAN_lowest_sites": {"cell 1": {"from_its_crystal_eV": -1.46, "charge_correction_in_that_eV": 0.15, "film's_bonds_changed": {"broken": {"Al–O": 8, "Hf–O": 6}, "made": {"Al–O": 5, "Hf–O": 6}}, "neighbours_Å": "O 2.42, O 2.50, O 2.51, O 2.53, O 2.64, O 2.68, Al 2.80, O 2.94", "guest's_Bader_charge_e": 0.82, "cell's_moment_μB": 0, "atoms_within_3.6_Å_of_the_guest_xyz": "O -1.63 0.44 1.74; O 2.22 -0.96 0.64; O 1.46 0.76 -1.89; O -2.34 -0.53 -0.82; O 2.08 1.62 0.19; O -0.25 -2.65 -0.29; Al 2.72 0.16 -0.62; O -1.92 2.22 0.16; Al -2.91 0.68 0.49; Al -2.01 -2.26 -0.65; Al 1.40 2.52 -1.24; Al -1.39 2.31 1.88; O 0.32 2.70 1.87; Al -1.31 -0.71 3.00; O -0.24 -2.10 2.66; Al 0.26 -3.15 1.33; Al 1.21 -0.24 -3.28; O -0.18 3.09 -1.77"}, "cell 2": {"from_its_crystal_eV": -1.18, "charge_correction_in_that_eV": 0.16, "film's_bonds_changed": {"broken": {"Al–O": 8, "Hf–O": 5}, "made": {"Al–O": 6, "Hf–O": 3}}, "neighbours_Å": "O 2.44, O 2.46, O 2.53, O 2.60, O 2.68, O 2.82, O 2.83", "guest's_Bader_charge_e": 0.81, "cell's_moment_μB": 0, "atoms_within_3.6_Å_of_the_guest_xyz": "O 2.27 0.24 0.87; O -1.24 0.45 -2.07; O -1.80 1.73 0.43; O -1.57 -0.73 1.94; O 1.75 -0.11 -2.03; O 1.39 -2.25 -0.99; O -1.11 -2.60 0.04; Al -2.43 1.35 -1.22; Al -2.25 0.86 1.88; Al 0.72 -1.56 -2.54; Hf 3.04 -0.92 -0.54; O 0.50 -2.22 2.51; O 0.85 3.29 -0.55; Hf 0.82 -3.33 0.74; Hf 2.10 -0.85 2.72; Al -2.36 -2.30 1.31"}}}}, "charges_with_no_value": {"0": "In r²SCAN an electron lies in the film, away from the guest, in most or all of the cells."}, "doubts": ["Some of these results are doubtful; see the notes after them."], "notes_on_the_results": {"doubts": ["At charge +1 in cell 1, the film ends 0.68 eV lower in r²SCAN once the guest is taken out again, and that gain isn't counted."]}, "run_times": ["the guest's starting places, by geometry alone, 2 runs: 5 s each on 4 vCPUs (AMD EPYC 9755).", "relaxations with a learned potential, and not DFT, 8 runs (113 atoms): 5 to 19 s each on one shared H100.", "relaxations at each charge, in r²SCAN at the searches' cutoff, in our DFT code, 2 runs (113 atoms): 38 to 49 s each on one H100.", "single points in r²SCAN, then r²SCAN+rVV10, then PBEsol, with the search for lower states, in our DFT code, 4 runs (112 to 113 atoms): 82 to 170 s each on 8 vCPUs (AMD EPYC, AMD EPYC 9755).", "single points in HSE06, then DD-PBE0, with the search for lower states, in our DFT code, 2 runs (112 atoms): 20 to 22 s each on one H200.", "relaxations at each charge, in r²SCAN at the searches' cutoff, in our DFT code, 2 runs: 1 to 2 s each on 4 vCPUs (AMD EPYC 9755).", "relaxations of the film with the guest taken out, in r²SCAN at the searches' cutoff, in our DFT code, 2 runs (112 atoms): 99 to 267 s each on 4 vCPUs (AMD EPYC 9755).", "single points in r²SCAN, with the search for lower states, in our DFT code, 2 runs (112 atoms): 76 to 79 s each on 8 vCPUs (AMD EPYC 9755).", "single points in HSE06, then DD-PBE0, with the search for lower states, in our DFT code, 2 runs (113 atoms): 17 to 21 s each on one H100.", "the free atom in r²SCAN, in our DFT code (1 atoms): 40 s on 8 vCPUs (AMD EPYC).", "the free atom in r²SCAN+rVV10, in our DFT code (1 atoms): 37 s on 8 vCPUs (AMD EPYC).", "the free atom in PBEsol, in our DFT code (1 atoms): 19 s on 8 vCPUs (AMD EPYC).", "the free atom in HSE06, in our DFT code (1 atoms): 25 s on 8 vCPUs (AMD EPYC).", "the free atom in DD-PBE0, in our DFT code (1 atoms): 32 s on 8 vCPUs (AMD EPYC).", "the guest's own crystal, relaxed in r²SCAN, in our DFT code (1 atoms): 12 s on 8 vCPUs (AMD EPYC).", "the guest's own crystal, relaxed in r²SCAN+rVV10, in our DFT code (1 atoms): 15 s on 8 vCPUs (AMD EPYC).", "the guest's own crystal, relaxed in PBEsol, in our DFT code (1 atoms): 11 s on 8 vCPUs (AMD EPYC)."]}